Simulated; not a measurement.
{"series": "Monolayers of SnS's type, with Ge and X above, Sn and X below", "what_changes": "the element X", "about": "These values are gathered from the members' own records, and the series may have further members that aren't given here. A pair of members is compared in the methods that have both. The methods disagree on it if two put it in opposite orders, each by more than any stated margin, and it's otherwise too close to tell if one is within that margin. Signs are counted likewise. A percentage is null where the mean size is within the margin. Agreement between methods doesn't show that they're right.", "quantities": [{"quantity": "the size of the polarisation along x, in pC/m", "methods_and_checks": ["Plane-wave PAW DFT in VASP, for free-standing layers with static nuclei, each in its method's own structure. Any values in HSE06 or the RPA are instead single points on the r²SCAN+rVV10 structures. Each layer's type of structure is assumed, and it may never have been made in that form. The layer has two puckered planes, in a rectangular cell of 4 atoms. Its polar shift is the metals' along x (armchair), against the chalcogens that they face across the layer. The barrier is the top of the path over the polar form, with that form's lattice held. A free lattice could instead turn its polar axis by way of the form with the shift along the diagonal, which lies far lower. Polarisations, energies and gaps weren't checked against measurements. r²SCAN+rVV10's polar displacements are 21% off those measured in bulk crystals."], "members": [{"member": "SnGeSe₂ (Ge and Se above, Sn and Se below)", "note": "In LDA its energies are single points with 20×20 k-points, which is finer than in most cases.", "r²SCAN+rVV10": 410.0, "r²SCAN": 441.0, "PBEsol": 252.0, "LDA": 251.0, "HSE06": 406.0}, {"member": "SnGeS₂ (Ge and S above, Sn and S below)", "r²SCAN+rVV10": 457.0, "r²SCAN": 482.0, "PBEsol": 303.0, "LDA": 296.0, "HSE06": 454.0}, {"member": "SnGeTe₂ (Ge and Te above, Sn and Te below)", "note": "In r²SCAN another form lies lower. In r²SCAN+rVV10, r²SCAN, PBEsol and LDA its energies are single points with 20×20 k-points, which is finer than in most cases.", "r²SCAN+rVV10": 335.0, "r²SCAN": 360.0, "PBEsol": 233.0, "LDA": 236.0, "HSE06": 327.0}], "agreement": {"margin": 2.0, "all methods": {"on_each_member's_sign": {"agree": 3, "disagree": 0}, "on_each_pair's_order": {"agree": 3, "disagree": 0}}, "r²SCAN against r²SCAN+rVV10": {"on_each_member's_sign": {"agree": 3, "disagree": 0}, "on_each_pair's_order": {"agree": 3, "disagree": 0}, "mean_difference": 27.0, "mean_absolute_difference_as_percent_of_the_mean_size": 6.7, "mean_absolute_difference_in_changes_between_members_as_percent_of_their_mean_size": 4.9}, "PBEsol against r²SCAN+rVV10": {"on_each_member's_sign": {"agree": 3, "disagree": 0}, "on_each_pair's_order": {"agree": 3, "disagree": 0}, "mean_difference": -138.0, "mean_absolute_difference_as_percent_of_the_mean_size": 34.4, "mean_absolute_difference_in_changes_between_members_as_percent_of_their_mean_size": 45.9}, "LDA against r²SCAN+rVV10": {"on_each_member's_sign": {"agree": 3, "disagree": 0}, "on_each_pair's_order": {"agree": 3, "disagree": 0}, "mean_difference": -140.0, "mean_absolute_difference_as_percent_of_the_mean_size": 34.9, "mean_absolute_difference_in_changes_between_members_as_percent_of_their_mean_size": 50.8}, "HSE06 against r²SCAN+rVV10": {"on_each_member's_sign": {"agree": 3, "disagree": 0}, "on_each_pair's_order": {"agree": 3, "disagree": 0}, "mean_difference": -5.0, "mean_absolute_difference_as_percent_of_the_mean_size": 1.2, "mean_absolute_difference_in_changes_between_members_as_percent_of_their_mean_size": 4.1}}}, {"quantity": "the barrier to uniform reversal with the lattice held, in meV per cell", "methods_and_checks": ["Plane-wave PAW DFT in VASP, for free-standing layers with static nuclei, each in its method's own structure. Any values in HSE06 or the RPA are instead single points on the r²SCAN+rVV10 structures. Each layer's type of structure is assumed, and it may never have been made in that form. The layer has two puckered planes, in a rectangular cell of 4 atoms. Its polar shift is the metals' along x (armchair), against the chalcogens that they face across the layer. The barrier is the top of the path over the polar form, with that form's lattice held. A free lattice could instead turn its polar axis by way of the form with the shift along the diagonal, which lies far lower. Polarisations, energies and gaps weren't checked against measurements. r²SCAN+rVV10's polar displacements are 21% off those measured in bulk crystals."], "members": [{"member": "SnGeSe₂ (Ge and Se above, Sn and Se below)", "note": "In LDA its energies are single points with 20×20 k-points, which is finer than in most cases.", "r²SCAN+rVV10": 288.33, "r²SCAN": 404.32, "PBEsol": 33.97, "LDA": 29.14, "HSE06": 275.4}, {"member": "SnGeS₂ (Ge and S above, Sn and S below)", "r²SCAN+rVV10": 424.43, "r²SCAN": 545.73, "PBEsol": 76.16, "LDA": 63.83, "HSE06": 411.12}, {"member": "SnGeTe₂ (Ge and Te above, Sn and Te below)", "note": "In r²SCAN another form lies lower. In r²SCAN+rVV10, r²SCAN, PBEsol and LDA its energies are single points with 20×20 k-points, which is finer than in most cases.", "r²SCAN+rVV10": 90.76, "r²SCAN": 144.37, "PBEsol": 13.47, "LDA": 11.51, "HSE06": 90.92}], "agreement": {"margin": 0.5, "all methods": {"on_each_member's_sign": {"agree": 3, "disagree": 0}, "on_each_pair's_order": {"agree": 3, "disagree": 0}}, "r²SCAN against r²SCAN+rVV10": {"on_each_member's_sign": {"agree": 3, "disagree": 0}, "on_each_pair's_order": {"agree": 3, "disagree": 0}, "mean_difference": 97.0, "mean_absolute_difference_as_percent_of_the_mean_size": 36.2, "mean_absolute_difference_in_changes_between_members_as_percent_of_their_mean_size": 20.3}, "PBEsol against r²SCAN+rVV10": {"on_each_member's_sign": {"agree": 3, "disagree": 0}, "on_each_pair's_order": {"agree": 3, "disagree": 0}, "mean_difference": -227.0, "mean_absolute_difference_as_percent_of_the_mean_size": 84.6, "mean_absolute_difference_in_changes_between_members_as_percent_of_their_mean_size": 81.2}, "LDA against r²SCAN+rVV10": {"on_each_member's_sign": {"agree": 3, "disagree": 0}, "on_each_pair's_order": {"agree": 3, "disagree": 0}, "mean_difference": -233.0, "mean_absolute_difference_as_percent_of_the_mean_size": 87.0, "mean_absolute_difference_in_changes_between_members_as_percent_of_their_mean_size": 84.3}, "HSE06 against r²SCAN+rVV10": {"on_each_member's_sign": {"agree": 3, "disagree": 0}, "on_each_pair's_order": {"agree": 3, "disagree": 0}, "mean_difference": -8.69, "mean_absolute_difference_as_percent_of_the_mean_size": 3.3, "mean_absolute_difference_in_changes_between_members_as_percent_of_their_mean_size": 4.0}}}, {"quantity": "the energy with no polar shift over the polar form's, on that form's lattice, in meV per cell", "methods_and_checks": ["Plane-wave PAW DFT in VASP, for free-standing layers with static nuclei, each in its method's own structure. Any values in HSE06 or the RPA are instead single points on the r²SCAN+rVV10 structures. Each layer's type of structure is assumed, and it may never have been made in that form. The layer has two puckered planes, in a rectangular cell of 4 atoms. Its polar shift is the metals' along x (armchair), against the chalcogens that they face across the layer. The barrier is the top of the path over the polar form, with that form's lattice held. A free lattice could instead turn its polar axis by way of the form with the shift along the diagonal, which lies far lower. Polarisations, energies and gaps weren't checked against measurements. r²SCAN+rVV10's polar displacements are 21% off those measured in bulk crystals."], "members": [{"member": "SnGeSe₂ (Ge and Se above, Sn and Se below)", "note": "In LDA its energies are single points with 20×20 k-points, which is finer than in most cases.", "r²SCAN+rVV10": 332.49, "r²SCAN": 483.58, "PBEsol": 53.96, "LDA": 46.13, "HSE06": 312.97}, {"member": "SnGeS₂ (Ge and S above, Sn and S below)", "r²SCAN+rVV10": 497.21, "r²SCAN": 663.65, "PBEsol": 99.07, "LDA": 84.27, "HSE06": 475.3}, {"member": "SnGeTe₂ (Ge and Te above, Sn and Te below)", "note": "In r²SCAN another form lies lower. In r²SCAN+rVV10, r²SCAN, PBEsol and LDA its energies are single points with 20×20 k-points, which is finer than in most cases.", "r²SCAN+rVV10": 127.98, "r²SCAN": 188.77, "PBEsol": 25.06, "LDA": 21.84, "HSE06": 130.16}], "agreement": {"margin": 0.5, "all methods": {"on_each_member's_sign": {"agree": 3, "disagree": 0}, "on_each_pair's_order": {"agree": 3, "disagree": 0}}, "r²SCAN against r²SCAN+rVV10": {"on_each_member's_sign": {"agree": 3, "disagree": 0}, "on_each_pair's_order": {"agree": 3, "disagree": 0}, "mean_difference": 126.0, "mean_absolute_difference_as_percent_of_the_mean_size": 39.5, "mean_absolute_difference_in_changes_between_members_as_percent_of_their_mean_size": 28.6}, "PBEsol against r²SCAN+rVV10": {"on_each_member's_sign": {"agree": 3, "disagree": 0}, "on_each_pair's_order": {"agree": 3, "disagree": 0}, "mean_difference": -260.0, "mean_absolute_difference_as_percent_of_the_mean_size": 81.4, "mean_absolute_difference_in_changes_between_members_as_percent_of_their_mean_size": 80.0}, "LDA against r²SCAN+rVV10": {"on_each_member's_sign": {"agree": 3, "disagree": 0}, "on_each_pair's_order": {"agree": 3, "disagree": 0}, "mean_difference": -268.0, "mean_absolute_difference_as_percent_of_the_mean_size": 84.1, "mean_absolute_difference_in_changes_between_members_as_percent_of_their_mean_size": 83.1}, "HSE06 against r²SCAN+rVV10": {"on_each_member's_sign": {"agree": 3, "disagree": 0}, "on_each_pair's_order": {"agree": 3, "disagree": 0}, "mean_difference": -13.1, "mean_absolute_difference_as_percent_of_the_mean_size": 4.6, "mean_absolute_difference_in_changes_between_members_as_percent_of_their_mean_size": 6.5}}}, {"quantity": "the polar shift along x, in Å", "methods_and_checks": ["Plane-wave PAW DFT in VASP, for free-standing layers with static nuclei, each in its method's own structure. Any values in HSE06 or the RPA are instead single points on the r²SCAN+rVV10 structures. Each layer's type of structure is assumed, and it may never have been made in that form. The layer has two puckered planes, in a rectangular cell of 4 atoms. Its polar shift is the metals' along x (armchair), against the chalcogens that they face across the layer. The barrier is the top of the path over the polar form, with that form's lattice held. A free lattice could instead turn its polar axis by way of the form with the shift along the diagonal, which lies far lower. Polarisations, energies and gaps weren't checked against measurements. r²SCAN+rVV10's polar displacements are 21% off those measured in bulk crystals."], "members": [{"member": "SnGeSe₂ (Ge and Se above, Sn and Se below)", "note": "In LDA its energies are single points with 20×20 k-points, which is finer than in most cases.", "r²SCAN+rVV10": 0.499, "r²SCAN": 0.578, "PBEsol": 0.259, "LDA": 0.245}, {"member": "SnGeS₂ (Ge and S above, Sn and S below)", "r²SCAN+rVV10": 0.582, "r²SCAN": 0.655, "PBEsol": 0.328, "LDA": 0.307}, {"member": "SnGeTe₂ (Ge and Te above, Sn and Te below)", "note": "In r²SCAN another form lies lower. In r²SCAN+rVV10, r²SCAN, PBEsol and LDA its energies are single points with 20×20 k-points, which is finer than in most cases.", "r²SCAN+rVV10": 0.349, "r²SCAN": 0.404, "PBEsol": 0.21, "LDA": 0.201}], "agreement": {"margin": 0.01, "all methods": {"on_each_member's_sign": {"agree": 3, "disagree": 0}, "on_each_pair's_order": {"agree": 3, "disagree": 0}}, "r²SCAN against r²SCAN+rVV10": {"on_each_member's_sign": {"agree": 3, "disagree": 0}, "on_each_pair's_order": {"agree": 3, "disagree": 0}, "mean_difference": 0.069, "mean_absolute_difference_as_percent_of_the_mean_size": 14.5, "mean_absolute_difference_in_changes_between_members_as_percent_of_their_mean_size": 10.3}, "PBEsol against r²SCAN+rVV10": {"on_each_member's_sign": {"agree": 3, "disagree": 0}, "on_each_pair's_order": {"agree": 3, "disagree": 0}, "mean_difference": -0.211, "mean_absolute_difference_as_percent_of_the_mean_size": 44.3, "mean_absolute_difference_in_changes_between_members_as_percent_of_their_mean_size": 49.4}, "LDA against r²SCAN+rVV10": {"on_each_member's_sign": {"agree": 3, "disagree": 0}, "on_each_pair's_order": {"agree": 3, "disagree": 0}, "mean_difference": -0.226, "mean_absolute_difference_as_percent_of_the_mean_size": 47.3, "mean_absolute_difference_in_changes_between_members_as_percent_of_their_mean_size": 54.5}}}, {"quantity": "the gap, in eV", "methods_and_checks": ["Plane-wave PAW DFT in VASP, for free-standing layers with static nuclei, each in its method's own structure. Any values in HSE06 or the RPA are instead single points on the r²SCAN+rVV10 structures. Each layer's type of structure is assumed, and it may never have been made in that form. The layer has two puckered planes, in a rectangular cell of 4 atoms. Its polar shift is the metals' along x (armchair), against the chalcogens that they face across the layer. The barrier is the top of the path over the polar form, with that form's lattice held. A free lattice could instead turn its polar axis by way of the form with the shift along the diagonal, which lies far lower. Polarisations, energies and gaps weren't checked against measurements. r²SCAN+rVV10's polar displacements are 21% off those measured in bulk crystals."], "members": [{"member": "SnGeSe₂ (Ge and Se above, Sn and Se below)", "note": "In LDA its energies are single points with 20×20 k-points, which is finer than in most cases.", "r²SCAN+rVV10": 1.341, "r²SCAN": 1.454, "PBEsol": 0.813, "PBEsol with spin–orbit coupling": 0.773, "LDA": 0.766, "HSE06": 1.586}, {"member": "SnGeS₂ (Ge and S above, Sn and S below)", "r²SCAN+rVV10": 1.685, "r²SCAN": 1.727, "PBEsol": 1.257, "PBEsol with spin–orbit coupling": 1.211, "LDA": 1.239, "HSE06": 2.036}, {"member": "SnGeTe₂ (Ge and Te above, Sn and Te below)", "note": "In r²SCAN another form lies lower. In r²SCAN+rVV10, r²SCAN, PBEsol and LDA its energies are single points with 20×20 k-points, which is finer than in most cases.", "r²SCAN+rVV10": 0.977, "r²SCAN": 1.068, "PBEsol": 0.678, "PBEsol with spin–orbit coupling": 0.594, "LDA": 0.63, "HSE06": 1.175}], "agreement": {"margin": 0.02, "all methods": {"on_each_member's_sign": {"agree": 3, "disagree": 0}, "on_each_pair's_order": {"agree": 3, "disagree": 0}}, "r²SCAN against r²SCAN+rVV10": {"on_each_member's_sign": {"agree": 3, "disagree": 0}, "on_each_pair's_order": {"agree": 3, "disagree": 0}, "mean_difference": 0.082, "mean_absolute_difference_as_percent_of_the_mean_size": 6.1, "mean_absolute_difference_in_changes_between_members_as_percent_of_their_mean_size": 10.0}, "PBEsol against r²SCAN+rVV10": {"on_each_member's_sign": {"agree": 3, "disagree": 0}, "on_each_pair's_order": {"agree": 3, "disagree": 0}, "mean_difference": -0.418, "mean_absolute_difference_as_percent_of_the_mean_size": 31.4, "mean_absolute_difference_in_changes_between_members_as_percent_of_their_mean_size": 32.3}, "PBEsol with spin–orbit coupling against r²SCAN+rVV10": {"on_each_member's_sign": {"agree": 3, "disagree": 0}, "on_each_pair's_order": {"agree": 3, "disagree": 0}, "mean_difference": -0.475, "mean_absolute_difference_as_percent_of_the_mean_size": 35.6, "mean_absolute_difference_in_changes_between_members_as_percent_of_their_mean_size": 26.1}, "LDA against r²SCAN+rVV10": {"on_each_member's_sign": {"agree": 3, "disagree": 0}, "on_each_pair's_order": {"agree": 3, "disagree": 0}, "mean_difference": -0.456, "mean_absolute_difference_as_percent_of_the_mean_size": 34.2, "mean_absolute_difference_in_changes_between_members_as_percent_of_their_mean_size": 32.2}, "HSE06 against r²SCAN+rVV10": {"on_each_member's_sign": {"agree": 3, "disagree": 0}, "on_each_pair's_order": {"agree": 3, "disagree": 0}, "mean_difference": 0.265, "mean_absolute_difference_as_percent_of_the_mean_size": 19.8, "mean_absolute_difference_in_changes_between_members_as_percent_of_their_mean_size": 21.6}}}]}